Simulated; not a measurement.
{"material": "amorphous Ta₅₈Ge₃₁Al₁₁ oxide", "nominal_atomic_percent": {"Al": 3.4, "Ge": 9.58, "O": 69.09, "Ta": 17.93}, "how_its_cells_were_made": "The learned potential PET-MAD-S 1.6 cooled 6 melts of about 100 atoms (starting temperature 3900 to 4300 K) at 87 to 94 K/ps, with its pressure corrected to DFT's, to 45% of their starting temperature, and then to 300 K in a few ps. VASP, in r²SCAN+rVV10 without spin, then relaxed each glass's atoms and volume at 0 K. Springs kept the hot anions from pairing. So fast a quench leaves more disorder than a real glass has, and the composition may really crystallise or unmix.", "cell": "Number 5 of 6. One cell's values scatter about the glass's.", "atoms_in_the_cell": {"Al": 3, "Ge": 10, "O": 67, "Ta": 17}, "structure": {"method": "A learned potential's quench, last relaxed in r²SCAN+rVV10 by our DFT code.", "cubic_cell_side_angstrom": 11.203, "positions_angstrom": {"Al": [[1.86, 1.58, 0.54], [2.73, 9.15, 8.37], [7.76, 8.1, 5.84]], "Ge": [[10.96, 3.54, 10.52], [1.13, 7.06, 6.34], [3.51, 5.28, 5.53], [7.72, 4.57, 5.64], [4.07, 11.05, 10.57], [4.64, 0.09, 7.39], [5.92, 2.23, 4.23], [5.25, 9.21, 1.74], [7.19, 0.48, 10.01], [0.86, 0.19, 3.32]], "O": [[2.98, 2.87, 0.98], [9.75, 5.91, 1.1], [7.83, 10.05, 5.36], [6.98, 9.66, 1.6], [1.99, 7.57, 7.75], [0.16, 5.66, 6.82], [1.13, 1.91, 6.94], [8.45, 8.44, 10.93], [4.88, 5.06, 1.37], [5.61, 0.69, 10.65], [1.62, 10.35, 7.53], [8.93, 4.55, 4.38], [6.38, 3.46, 5.39], [2.27, 4.9, 8.32], [4.57, 5.28, 4.1], [4.75, 7.81, 2.82], [1.72, 0.57, 1.92], [0.02, 6.51, 3.35], [9.35, 8.35, 2.16], [10.54, 7.83, 9.58], [2.77, 3.78, 6.13], [7.53, 10.22, 9.12], [9.2, 3.5, 10.32], [6.13, 8.37, 5.03], [2.69, 0.81, 10.45], [10.4, 10.93, 5.74], [4.19, 8.09, 8.5], [0.33, 3.65, 5.32], [2.29, 5.16, 2.33], [10.25, 10.2, 8.45], [7.19, 6.59, 2.68], [10.73, 1.33, 3.66], [4.61, 1.2, 4.86], [8.38, 4.17, 7.22], [2.96, 2.89, 3.85], [5.6, 7.92, 0.42], [10.61, 9.96, 0.33], [1.84, 0.43, 4.77], [7.4, 1.92, 9.03], [10.97, 3.92, 2.45], [0.31, 8.3, 5.52], [5.45, 2.89, 2.73], [3.65, 1.5, 7.2], [0.32, 2.05, 11.09], [9.89, 1.47, 7.93], [4.26, 10.07, 6.12], [0.28, 9.77, 3.26], [2.26, 6.41, 5.14], [4.02, 10.01, 0.76], [0.67, 4.85, 11.12], [5.41, 5.65, 9.27], [4.09, 10.47, 8.85], [7.06, 6.21, 5.53], [8.37, 0.35, 0.08], [4.48, 5.84, 6.81], [1.98, 9.2, 10.0], [6.26, 0.26, 6.82], [9.04, 7.8, 4.74], [11.01, 3.63, 8.69], [0.92, 7.38, 0.97], [6.97, 0.81, 4.18], [9.04, 10.95, 2.83], [8.94, 2.13, 5.11], [5.13, 10.22, 3.29], [3.39, 6.37, 10.52], [8.3, 8.08, 7.52], [7.2, 5.81, 11.19]], "Ta": [[10.32, 3.26, 4.07], [8.97, 8.95, 8.99], [3.73, 3.81, 2.32], [8.78, 10.04, 1.2], [10.57, 8.16, 3.81], [0.12, 0.19, 7.29], [2.83, 1.86, 5.48], [5.21, 6.18, 11.12], [3.74, 6.32, 8.6], [5.8, 10.42, 5.0], [0.48, 8.59, 10.84], [1.03, 4.03, 7.27], [8.26, 6.9, 1.02], [8.9, 2.9, 8.53], [5.83, 6.78, 3.89], [8.92, 0.33, 4.62], [0.59, 5.59, 1.71]]}}, "density": {"method": "The volume that VASP's r²SCAN+rVV10 gave after the learned potential's quench.", "known_error": "It was 4% from the measured density (root mean square) in 45 oxide glasses and dense films.", "g_per_cm3": 5.85}, "thermal_conductivity": {"method": "Calculated by the harmonic theory of Allen and Feldman, in r²SCAN+rVV10 without spin, by our plane-wave PAW DFT code. That relaxed the cell's atoms again at its volume, to 0.003 eV/Å, and found its force constants by perturbation theory, at 500 eV and Γ. They were interpolated to 4×4×4 wavevectors, with the long-ranged forces of the Born charges. A mode's diffusivity sums its couplings to the others by the heat flux, and we gave that sum's delta function a Gaussian's standard deviation of 1.2 meV, which is four spacings of the lower half of the modes. The modes have Bose–Einstein statistics, and the structure is frozen at every temperature. Anharmonicity, the long free paths of sound waves, any electrons' heat and a film's interfaces are left out.", "known_error": "It usually reads low, and it failed its check on films. For about 55 bulk oxide glasses at room temperature, it gave a median 0.8 of the measured value, and 0.65 to 1.1 for eight in ten. About a quarter of those were measured as diffusivities, which we multiplied by our own heat capacities. For 19 oxide and nitride films the median was 0.8 too, but that range was 0.5 to 1.6, and it predicted the changes between one laboratory's films no better than assuming none. In–Zn and In–Ga–Zn oxides read 0.45 to 0.75, and no oxide of Hf or Zr could be checked. Other temperatures are nearly unchecked, and the cold values can be much lower still, as Si₃N₄'s was at 100 K.", "at_300_k_w_per_m_k": 0.576, "along_x_y_and_z_at_300_k_w_per_m_k": [0.55, 0.577, 0.601], "by_temperature_w_per_m_k": {"100 K": 0.32, "150 K": 0.418, "200 K": 0.487, "250 K": 0.537, "300 K": 0.576, "400 K": 0.628, "500 K": 0.659, "600 K": 0.679}}, "dielectric_response": {"method": "Perturbation theory in r²SCAN+rVV10 by our DFT code, on a shifted 2×2×2 mesh, with the ions' part from the harmonic modes at Γ. One soft mode can dominate that part in a cell.", "known_error": "These weren't themselves checked against measurements. In 356 oxide cells both constants were a median 2% above those of a method in VASP, whose static constant erred by about 25% against measured oxides. That one was 1.6 to 1.8 times too high for five of nine films with much La or Zr, and only 0.4 to 0.6 of the four highest measured constants, those of Nb₂O₅, SrTa₂O₆, LaLuO₃ and a bismuth borate.", "electronic_dielectric_constant": 3.48, "static_dielectric_constant": 11.1, "mean_born_charges_e": {"Al": 3.36, "Ge": 3.68, "O": -2.11, "Ta": 5.54}}, "run_times": ["r²SCAN+rVV10 relaxation, perturbation theory with a field and Allen–Feldman sums in our DFT code (97 atoms): 588 s on 16 vCPUs (AMD EPYC)."]}